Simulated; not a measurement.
{"formula": "Ba8CuAu3", "space_group": "R-3m", "property": "Mössbauer parameters", "of": {"nucleus": "197Au"}, "method": {"name": "r²SCAN+rVV10", "program": "dft", "known_error": "Those of linear gold(I) were 11 to 38% too small, and those of square-planar gold(III) up to 1.9 mm/s off, most of all where the measured one is near zero. These runs use the DFT code's usual PAW data, as the ground state did."}, "notes": ["The hyperfine field rests on the calculated magnetic order, leaves out its orbital and dipolar parts, which can be as large, and isn't given as a value. It has hardly been tested at this nucleus, and may be several times off.", "Spin–orbit coupling is left out, which can move the gradients at and beside Au. In our tests it moved some heavy elements' by next to nothing, and Bi's in Bi₂Se₃ by over half.", "The gradients are those of the magnetic state, whose order, uneven filling of the orbitals or slight distortion can give a site a gradient or an asymmetry that the structure's symmetry forbids.", "The line was fitted to shifts from −1.47 to +2.45 mm/s, so one outside that range may be further off.", "The remaining notes are on the crystal's structure and ground state.", "r²SCAN+rVV10 can give a metal moments that are too large, or that the real one lacks, and can choose the wrong order."], "caution": "The crystal's structure or ground state is in some doubt; see the notes after the results.", "structure": {"cell": {"a": 9.404, "c": 22.374}, "sites": [["Ba", "6c", 0, 0, 0.2528], ["Ba", "18h", 0.1656, 0.8344, 0.0788], ["Cu", "3a", 0, 0, 0], ["Au", "9e", 0.5, 0, 0]], "relaxed_in": "r²SCAN+rVV10", "starting_structure": "a calculated one from the Alexandria database"}, "values": {"sites": {"Au": {"isomer_shift_mm_per_s": null, "quadrupole_splitting_mm_per_s": 0.28, "Vzz_1e21_V_per_m2": 2.68, "asymmetry": 0.05, "Vzz_axis": "at 48° to its shortest bond (to Ba)", "contact_hyperfine_field_T": null}}}, "ground_state": {"method": "r²SCAN+rVV10", "program": "dft", "energy_above_hull_meV_per_atom": 38, "magnetic_order": "ferromagnetic", "kind_of_order_is_decided_in_this_method": false}, "notes_on_the_results": {"notes": ["The parameters are for atoms at rest. Velocities are for the γ ray of 77.3 keV. The splitting has the sign of eQVzz, for the ground level's tabulated quadrupole moment Q of +547 mb (Stone, IAEA, INDC(NDS)-0833, 2021).", "At Au the isomer shift comes out as +8.81 mm/s.", "At Au, a coarser mesh of k-points changes the quadrupole splitting by 0.02 mm/s.", "At Au the calculation gives a contact hyperfine field of +21.5 T, counted as positive along the crystal's net spin moment.", "The isomer shift is against a source in Pt, from the density at the nucleus by a straight line that is fitted to the measured shifts of 12 sites. It misses those by nearly a fifth of their range, so the shift isn't given as a value.", "The remaining notes are on the crystal's structure and ground state.", "The magnetic order is undecided, since no order with opposed spins was tried."]}, "run_times": {"this_property": ["r²SCAN+rVV10 single point with electric field gradients (12 atoms, 7×7×7 k-mesh, spin-polarised): 6.1 min on 16 vCPUs (Intel Xeon).", "r²SCAN+rVV10 single point with electric field gradients on a coarser k-mesh as a check (12 atoms, 196 k-points, spin-polarised): 4.0 min on 4 vCPUs (Intel Xeon).", "Together these used 1.9 vCPU-hours."]}}